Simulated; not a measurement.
{"formula": "Cs3Y(PO4)2", "space_group": "P2_1", "property": "point defect", "of": {"defect": "Zr on Y's site", "site": ["Y", "2a", 0.1587, 0.1453, 0.6628]}, "method": {"name": "r²SCAN supercell at one k-point, searched from several starting structures in PBEsol, corrected for its size, and set against HSE06's band edges", "program": "VASP 6.6.1, with our DFT code for the band edges and the permittivity, and pydefect 0.10.1 for the correction"}, "notes": ["Where Zr has a partly filled d or f shell, its levels are less sure, since r²SCAN misplaces such a shell.", "The remaining notes are on the crystal's structure and ground state.", "The gap in r²SCAN is typically 20 to 30% too narrow, by our tests."], "values": {"host_band_gap_eV": 6.26, "stable_charges": [1, 0, -1], "transition_levels": [{"charges": "+1/0", "above_valence_band_eV": 5.21, "below_conduction_band_eV": 1.04}, {"charges": "0/-1", "above_valence_band_eV": 6.18, "below_conduction_band_eV": 0.08}], "formation_energy_with_fermi_level_at_valence_band_top_eV": {"+1": -3.73, "0": 1.48, "-1": 7.66}, "formation_energy_with_fermi_level_in_mid_gap_eV": -0.6, "growth_for_these_energies": {"favours_the_defect": "most", "chemical_potentials_from_elements_at_0_K_eV": {"Zr": -3.72, "Y": -4.97}, "in_equilibrium_with": ["solid Cs₃PO₄ from the Materials Project", "solid Cs₃P₇ from the Materials Project", "solid ZrO₂ from the Materials Project", "solid Cs₂Zr(PO₄)₂ from OQMD"]}, "unpaired_electrons": {"+1": 0, "0": 1, "-1": 2}, "capture_of_a_carrier": {"charge_before": 0, "captures": "hole", "zero_phonon_line_eV": 5.21, "relaxation_energy_eV": 1.6, "mean_phonon_energy_meV": 67, "huang_rhys_factor": 23.8, "classical_barrier_to_nonradiative_capture_eV": 2.05, "emission_peak_if_radiative_eV": 3.62, "emission_width_at_300_K_eV": 0.83}}, "structure": {"cell": {"a": 10.253, "b": 10.378, "c": 10.591, "beta": 107.64}, "sites": [["Cs", "2a", 0.0099, 0, 0.2952], ["Cs", "2a", 0.0315, 0.35, 0.1659], ["Cs", "2a", 0.2728, 0.0624, 0.0662], ["Cs", "2a", 0.2811, 0.4776, 0.5184], ["Cs", "2a", 0.332, 0.5965, 0.9572], ["Cs", "2a", 0.4768, 0.8974, 0.7207], ["Y", "2a", 0.1587, 0.1453, 0.6628], ["Y", "2a", 0.3428, 0.79, 0.3361], ["P", "2a", 0.0978, 0.6704, 0.1491], ["P", "2a", 0.1334, 0.7984, 0.5762], ["P", "2a", 0.3627, 0.1351, 0.4261], ["P", "2a", 0.3991, 0.2735, 0.8464], ["O", "2a", 0.0119, 0.2486, 0.4992], ["O", "2a", 0.0228, 0.1529, 0.7928], ["O", "2a", 0.0565, 0.616, 0.0089], ["O", "2a", 0.1149, 0.9369, 0.6248], ["O", "2a", 0.1422, 0.8146, 0.1547], ["O", "2a", 0.201, 0.7119, 0.6939], ["O", "2a", 0.2185, 0.8039, 0.4783], ["O", "2a", 0.2282, 0.6024, 0.2411], ["O", "2a", 0.2672, 0.3391, 0.7559], ["O", "2a", 0.2795, 0.1238, 0.5238], ["O", "2a", 0.2908, 0.2207, 0.3088], ["O", "2a", 0.3634, 0.1266, 0.8314], ["O", "2a", 0.3854, 0.9982, 0.3764], ["O", "2a", 0.434, 0.3152, 0.9904], ["O", "2a", 0.4785, 0.8002, 0.2072], ["O", "2a", 0.4942, 0.6908, 0.4988]], "relaxed_in": "r²SCAN", "starting_structure": "a measured one from the Crystallography Open Database"}, "ground_state": {"method": "r²SCAN", "program": "our DFT code", "energy_above_hull_meV_per_atom": 0, "magnetic_order": "none"}, "notes_on_the_results": {"notes": ["Charges from +1 to −1 were calculated, in a supercell of 56 atoms whose images lie 10.3 Å apart. There, at one mean-value k-point, away from Γ, VASP relaxed 13 defect structures with PBEsol, and then, with r²SCAN, the best at each charge that the defect held. A relaxation stops, often at its first step in the second functional, once it is predicted to gain under 4 meV more in the first or 8 meV in the second, and that gain is counted. One that runs out of steps may have up to 50 meV left. The size correction (after Kumagai and Oba) uses a static permittivity of 7.4 to 8.8 by axis. Of two sites it is on the one that is lowest at a charge of +1, by 0.11 eV in PBEsol. Its other charges were started only there, and on another site its levels may differ.", "Aligned by the mean electrostatic potential, HSE06's valence-band top lies 0.81 eV below r²SCAN's, and its conduction-band bottom 0.16 eV above r²SCAN's, whose gap is 5.28 eV with the supercell's settings. Unless it is said below, a deep level stays put while those edges move, so its depth changes by that edge's shift.", "At a charge of +1, it has 6 O at 2.04 to 2.21 Å, where Y had 6 O at 2.20 to 2.37 Å. At a charge of 0, with one unpaired electron and 90% of the atoms' spin on one Zr, it has 6 O at 2.11 to 2.28 Å, where Y had 6 O at 2.20 to 2.37 Å. At a charge of −1, with two unpaired electrons and 89% of the atoms' spin on one Zr, it has 6 O at 2.20 to 2.39 Å, where Y had 6 O at 2.20 to 2.37 Å.", "At a charge of 0 the defect can capture a hole from the valence-band top, which frees 5.21 eV. The atoms then move, by 4.6 amu^½ Å in mass-weighted distance, and give 1.60 eV to phonons, so the emission peaks at 3.62 eV. Of that relaxation, 0.49 eV is the correction for the cell's size, mostly for the ions' polarisation beyond it. The motion and its forces are only those within the cell. By the forces that set off that motion, the phonons' mean energy is 67 meV, and so the Huang–Rhys factor is 24. That makes the band 0.77 eV wide at half its height in the cold, and 0.83 eV at 300 K. The two states' parabolas cross 2.0 eV up, which is the classical barrier to capture without light. Any error in HSE06's gap passes into these energies. Stiff modes rule the phonons' mean energy, so the Huang–Rhys factor is a lower bound. The hole is taken from its band's edge, though by this method it first traps itself in this crystal, by 1.05 eV, which would lower the zero-phonon line by as much. In our tests in GaN, this method's emission peaks were 0.15 to 0.9 eV too low.", "O₂ is taken as no richer than at 1000 K and 1 bar, and all else is at 0 K. With the Fermi level less than 3.73 eV above the valence-band top its energy is below zero, so it would form until it had pushed the Fermi level back.", "The level (0/−1) lies inside r²SCAN's own conduction band, and would leave the gap if it moved with that edge to HSE06's. The level (0/−1) lies so near the conduction-band bottom that the charge −1 may not be stable. By this method, the last electron at a charge of −1 is bound hardly more deeply, if at all, than one that traps itself in the perfect crystal, which gains 0.27 eV with its self-interaction avoided. So it may belong or pass to the host, and that charge may not be stable. Each charge's spin was chosen at a k-point that splits degenerate levels, and in PBEsol unless another came close there, so a higher one may be the true one. Only the nearest neighbours are listed, so longer bonds may be left out. HSE06 often makes so wide a gap too narrow, by a few tenths of an eV or, in the widest, by over 2 eV, so levels may lie further from one edge or both than is given, and one just inside the true gap may be missed. The edges' error also passes into the formation energies of charged states, and of those with a shallow or localised carrier."], "on_the_method": {"known_error": "Twenty donors' levels were 0.15 eV from measured ones on average, but the seven deeper than 0.1 eV were 0.4 off and the worst 1.4; formation energies were 0.5 eV off for Schottky and Frenkel pairs, nearly all in halides, and a like calculation of neutral oxygen vacancies was 0.8 eV off."}}, "run_times": {"this_property": ["Our DFT code, r²SCAN single point (56 atoms, 12 k-points): 16 s on 16 vCPUs (AMD EPYC).", "Our DFT code, HSE06 single point with band energies (56 atoms, 6 k-points, bands at 1 k-point): 6.7 min on 32 vCPUs (Intel Xeon).", "Our DFT code, r²SCAN single point with band energies (56 atoms, 3×3×3 k-mesh, bands at 4 k-points): 20 s on 16 vCPUs (AMD EPYC).", "Our DFT code, r²SCAN DFPT Γ-point phonons, permittivity and Born charges with their ground state (56 atoms, 12 k-points, further k-points of its own for the field's response): 5.5 min on 16 vCPUs (AMD EPYC).", "pydefect, finite-size charge corrections, 14 runs: 1 to 3 s each on 4 vCPUs (AMD EPYC), summing to 31 s.", "Its runs, timed or not, include those on the perfect crystal, and any on an element, but not those behind its hull of competing phases."]}}